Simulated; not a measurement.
{"formula": "Y2MgSe4", "space_group": "Pnma", "property": "band gap", "method": {"name": "HSE06, without phonons or spin–orbit coupling, but for the values that name the coupling", "program": "dft", "known_error": "In our tests on 150 semiconductors to which it gave 1 to 4 eV, HSE06 missed the measured gap by 0.3 eV on average, and was up to about 1 eV too narrow in ionic ones."}, "notes": ["The change that spin–orbit coupling makes to the gap is from HSE06 made self-consistent with it.", "In our tests on 16 gaps under 4 eV, HSE06 with the coupling was 0.2 eV narrower than measured on average, and it can be 1 eV narrower in an ionic crystal."], "caution": "The crystal's structure or ground state is in some doubt; see the notes after the results.", "structure": {"cell": {"a": 14.013, "b": 8.168, "c": 6.794}, "sites": [["Y", "4a", 0, 0, 0], ["Y", "4c", 0.2339, 0.25, 0.4944], ["Mg", "4c", 0.4054, 0.25, 0.9145], ["Se", "4c", 0.0726, 0.25, 0.7466], ["Se", "4c", 0.4103, 0.25, 0.2828], ["Se", "8d", 0.1708, 0.5056, 0.2345]], "relaxed_in": "r²SCAN+rVV10", "starting_structure": "a calculated one from the Alexandria database"}, "values": {"band_gap_eV": 2.92, "gap_type": "direct", "valence_top_at": "Γ", "conduction_bottom_at": "Γ", "least_direct_gap_eV": 2.92, "band_gap_with_spin_orbit_eV": 2.8, "least_direct_gap_with_spin_orbit_eV": 2.8}, "ground_state": {"method": "r²SCAN+rVV10", "program": "dft", "energy_above_hull_meV_per_atom": 26, "band_gap_eV": 2.43, "magnetic_order": "none"}, "notes_on_the_results": {"notes": ["The remaining notes are on the crystal's structure and ground state.", "Another structure of this formula, one from the Materials Project in space group Fd-3m, lies 19 meV per atom below the crystal."]}, "run_times": {"this_property": ["HSE06 single point with band energies (28 atoms, 18 k-points, bands at 5 k-points): 97 s on 32 vCPUs (Intel Xeon).", "HSE06 single point with band energies (28 atoms, 6 k-points, bands at 6 k-points): 49 s on 16 vCPUs (Intel Xeon).", "r²SCAN+SOC single point with band energies (28 atoms, 8 k-points, with a search for the band edges over many further k-points): 36 s on 16 vCPUs (Intel Xeon).", "HSE06+SOC single point (28 atoms, 6 k-points): 2.4 min on 32 vCPUs (Intel Xeon).", "r²SCAN single point (28 atoms, 18 k-points): 37 s on 4 vCPUs (Intel Xeon).", "r²SCAN single point (28 atoms, 48 k-points): 23 s on 16 vCPUs (Intel Xeon).", "r²SCAN single point with band energies, 2 runs (28 atoms, 18 k-points): 12 s (bands at 7 k-points) and 69 s (bands at 72 k-points) on 16 vCPUs (Intel Xeon).", "Together these used 3.0 vCPU-hours."]}}